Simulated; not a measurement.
{"formula": "RbCuAl(PO4)2", "space_group": "P2_1/c", "property": "band gap and magnetic moments under pressure", "method": {"name": "r²SCAN, from cells of slightly less and more volume with the shape and atoms relaxed, at 0 K", "program": "dft", "known_error": "In our tests of r²SCAN on nine mostly stiff crystals without moments, the gap's dE/d ln V was on average 1.0 eV from the measured one and its dE/dP 7 meV per GPa, though a soft crystal's error per GPa can be many times that, and those tests say nothing of a magnet's slopes."}, "notes": ["The remaining notes are on the crystal's structure and ground state.", "r²SCAN can choose the wrong magnetic order, or give one to a crystal that really has none."], "caution": "Some of these results are doubtful; see the notes after them.", "structure": {"cell": {"a": 5.06, "b": 14.078, "c": 9.398, "beta": 100.01}, "sites": [["Rb", "4e", 0.2129, 0.173, 0.2855], ["Cu", "4e", 0.2391, 0.0414, 0.9502], ["Al", "4e", 0.249, 0.6299, 0.8896], ["P", "4e", 0.2745, 0.6717, 0.55], ["P", "4e", 0.276, 0.0122, 0.6637], ["O", "4e", 0.0033, 0.0487, 0.6946], ["O", "4e", 0.0956, 0.5855, 0.4856], ["O", "4e", 0.1613, 0.7419, 0.9594], ["O", "4e", 0.2335, 0.5783, 0.0746], ["O", "4e", 0.2502, 0.6881, 0.7078], ["O", "4e", 0.407, 0.092, 0.5881], ["O", "4e", 0.4321, 0.159, 0.9685], ["O", "4e", 0.4483, 0.5103, 0.3117]], "relaxed_in": "r²SCAN", "starting_structure": "a calculated one from the Materials Project"}, "values": {"gap_slope_with_pressure_meV_per_GPa": null, "gap_slope_with_log_volume_eV": null, "least_direct_gap_slope_with_log_volume_eV": null, "log_moment_slope_with_log_volume": 0.07, "hydrostatic_bulk_modulus_GPa": 60.8}, "ground_state": {"method": "r²SCAN", "program": "dft", "energy_above_hull_meV_per_atom": 0, "band_gap_eV": 1.81, "magnetic_order": "antiferromagnetic"}, "notes_on_the_results": {"notes": ["With 2% less and more volume (steps of 0.02 in ln V), and the shape and atoms relaxed, in the same magnetic order, the pressure changes by +1.29 and −1.15 GPa, which is a bulk modulus of 60.8 GPa. Each 1% of volume changes a by 0.45%, b by 0.14% and c by 0.37%, and the angles too.", "The r²SCAN gap changes by +3 meV when squeezed and by −12 meV when stretched. Those make no single slope. The squeezed side alone gives a dE/d ln V of −0.15 eV and the stretched side −0.59, and neither counts as a result.", "The least direct gap changes by 0 meV when squeezed and by −10 meV when stretched. Those make no single slope. The squeezed side alone gives a dE/d ln V of −0.02 eV and the stretched side −0.49, and neither counts as a result.", "The integral of the spin density's size, which is 0.08 μB per atom, changes by −0.12% when squeezed and by +0.14% when stretched, so d ln m/d ln V is 0.07.", "The remaining notes are on the crystal's structure and ground state.", "Without a U, the gap in r²SCAN of a compound with moments on an open d shell can be several times too narrow."]}, "run_times": {"this_property": ["r²SCAN relaxation in a fixed cell, 9 runs (52 atoms, 64 k-points, spin-polarised): from 2.2 min (2 steps) to 9.5 min (7 steps) on 16 vCPUs (Intel Xeon), summing to 43 min.", "r²SCAN single point with band energies, 3 runs (52 atoms, 64 k-points, spin-polarised): from 1.8 min to 2.1 min (both of those: bands at 34 k-points) on 16 vCPUs (Intel Xeon), summing to 6.0 min.", "Together these used 13 vCPU-hours."]}}